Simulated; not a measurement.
{"material": "amorphous SiO₂/largely crystalline HfO₂ with an oxide layer of 50% Ti and 50% U", "family": "dipole layers between amorphous silica and largely crystalline hafnia", "design": {"dopant": "U", "codopant": "Ti", "share": 50}, "added_cations_1e14_per_cm2": {"Ti": 3.63, "U": 3.63}, "method": "Learned potentials made this structure. NEP89 quenched the two films, and PET-MAD relaxed them, and then, with every mass set to 25 u, melted the middle of the stack at 5000 K, held it at 3200 K for 4.5 ps, cooled it to 1400 K in 9 ps and then to 100 K, and relaxed it. r²SCAN at 500 eV (PAW, Γ point, dipole correction) then relaxed it for up to 12 steps, towards 0.12 eV/Å. Atoms tagged 0 stayed where the potentials put them, and those tagged 2 moved as one body. The undoped stacks' and crystalline oxides' values were calculated beforehand in the DFT code, with the same PAW files. A threshold shift is the vacuum step of a blank, which is the same stack with a layer of HfO₂, less this stack's.", "check_against_measurements": "This method missed its check: for six elements, differences between mean shifts were 0.32 V off, where 0.25 was allowed and predicting no change gives 0.44. That supports a large change's direction, and not its size. The other quantities are unchecked. Measured with Ti alone, in other stacks: about +0.25 V for 1 nm of its oxide (Maeng et al., Applied Physics Letters 96, 082905, 2010). No measured shift was compared for U.", "limits": "There is no silicon channel, gate metal or fixed charge, and the layer was put at the interface by hand. The potentials have no explicit long-range electrostatics. PET-MAD's energies favour large dipoles more than r²SCAN's do, so it probably exaggerates differences between layers. The slab's free faces can set its gap. The melt's height is fixed by an assumed volume for each oxide, which the added thickness mostly repeats.", "note": "This is one small glass. Its step scatters from glass to glass by 0.6 to 1.2 V, depending on the layer, so only the mean of many is a prediction. A state's shares are as the DFT code divides it among the atoms, and another division would give other shares.", "zero_of_the_shifts": "The blank only adds HfO₂ to HfO₂, which should shift nothing, yet its vacuum step lies 0.26 ± 0.05 V from that of the stack with no layer, for an unknown cause. So the zero of these shifts is unsure by about that much, and those from the blank were mostly more negative than the measured ones. This layer's mean shift is negative from the blank and positive from the stack with no layer, so the calculation doesn't show which way it moves a threshold.", "threshold_shift_of_all_cells_V": {"mean": -0.193, "standard_error": 0.068, "cells": 116, "mean_from_the_stack_with_no_layer": 0.072}, "r2SCAN": {"vacuum_step_hafnia_less_silica_eV": -2.217, "slab_gap_eV": 1.562, "highest_filled_state_shares": {"Si": 0.0, "O": 0.94, "Hf": 0.03, "U": 0.01, "Ti": 0.01}, "lowest_empty_state_shares": {"Si": 0.0, "O": 0.1, "Hf": 0.0, "U": 0.9, "Ti": 0.0}, "threshold_shift_V": 0.821, "largest_force_left_eV_per_angstrom": 0.12, "dopants": {"Ti": {"effective_coordination_number": 4.25, "oxygen_bond_angstrom": 1.853, "share_of_its_oxygens_on_Si": 0.31, "share_of_its_oxygens_on_Hf": 0.44}, "U": {"effective_coordination_number": 4.44, "oxygen_bond_angstrom": 2.026, "share_of_its_oxygens_on_Si": 0.05, "share_of_its_oxygens_on_Hf": 0.67}}, "Si_O_Si_bridges": 45, "oxygens_on_one_Si": 6, "O_O_bonds": 0}, "structure_from_the_learned_potentials": {"cell_angstrom": [10.5, 10.5, 30.0], "elements": "Si O O Si O O O O O O O O O O Si O O O O Si O Si O Si O O O Si O O Si O Si Si O O O O O Si O O Si Si Si Si Si O O O O O O Si Si O O O Si Si Si Si O O O O O O Si Si O O O O Hf O O Hf Hf O O Hf O O O O O Hf Hf O O Hf Hf O O Hf O O O O O Hf O O O Hf Hf Hf O O Hf O O O Hf O O O O O O O O Hf O Hf Hf Hf Hf O O O O O O O O Hf Hf Hf Hf O O O O U Ti O O O U O O U O Ti O O O O O Ti O O O O Ti O U O O O", "tags": "1001111100110100100000001010110110011001000101000001100100111100111110012212212222211111122211212111212122211212122211221122112121112212122211111111111111111111111111111111", "positions_angstrom": [[5.42, 5.372, 10.066], [6.033, 1.217, 6.412], [3.886, 8.082, 8.728], [3.061, 4.492, 11.899], [1.105, 1.479, 11.918], [0.291, 6.846, 11.834], [10.153, 0.579, 9.848], [6.802, 4.614, 10.375], [4.447, 2.524, 8.139], [1.002, 2.716, 5.376], [3.278, 2.994, 12.478], [7.621, 2.749, 11.81], [8.086, 0.843, 8.098], [1.345, 7.947, 9.75], [3.244, 1.565, 8.669], [6.092, 9.52, 7.945], [1.476, 4.517, 11.568], [9.304, 9.105, 8.147], [6.905, 5.936, 6.141], [1.547, 9.244, 5.979], [5.449, 5.414, 8.391], [9.769, 4.477, 8.608], [0.288, 3.91, 7.508], [2.596, 6.413, 6.102], [6.567, 0.462, 12.29], [10.462, 9.365, 5.7], [7.919, 9.867, 10.241], [6.982, 0.121, 7.115], [5.67, 6.795, 16.428], [4.019, 4.688, 10.576], [2.14, 1.703, 5.99], [9.234, 4.769, 11.705], [6.049, 7.241, 12.561], [4.805, 9.402, 8.916], [7.857, 9.764, 6.046], [8.94, 3.408, 9.505], [2.702, 8.028, 11.881], [8.753, 5.523, 7.918], [1.642, 5.239, 5.504], [2.706, 1.63, 11.783], [5.622, 3.816, 6.24], [9.032, 7.354, 6.084], [8.516, 5.862, 6.354], [7.793, 1.452, 12.713], [4.952, 2.414, 6.588], [10.47, 0.445, 11.455], [9.152, 8.893, 6.512], [4.192, 6.049, 6.083], [2.104, 0.169, 5.438], [2.278, 7.878, 5.397], [9.487, 4.816, 5.493], [2.927, 1.82, 10.194], [0.426, 9.44, 11.723], [5.515, 5.344, 6.756], [2.284, 7.912, 8.48], [5.319, 9.55, 10.435], [2.138, 6.531, 7.657], [2.01, 1.713, 7.626], [8.918, 10.365, 9.095], [1.193, 8.099, 11.346], [0.159, 5.377, 11.212], [8.146, 3.902, 10.858], [3.814, 0.082, 8.506], [1.738, 9.137, 7.583], [0.14, 5.393, 9.604], [9.181, 0.743, 12.342], [5.532, 6.643, 11.114], [3.527, 0.549, 12.623], [6.698, 9.712, 11.263], [0.465, 4.179, 5.918], [3.65, 2.209, 5.641], [4.84, 7.972, 13.46], [7.35, 10.018, 24.558], [2.102, 3.007, 24.575], [10.341, 10.124, 18.818], [2.103, 10.012, 24.563], [4.546, 6.504, 24.624], [1.898, 8.111, 20.514], [5.975, 3.008, 23.084], [9.79, 3.011, 24.621], [7.35, 3.015, 24.551], [0.73, 10.013, 23.092], [9.792, 6.515, 24.615], [1.002, 3.05, 21.036], [7.381, 4.702, 15.689], [1.128, 10.092, 20.858], [3.223, 3.359, 19.701], [4.194, 1.326, 14.365], [7.217, 4.906, 20.36], [2.102, 6.515, 24.574], [4.546, 3.002, 24.619], [0.732, 3.014, 23.1], [5.027, 2.737, 18.938], [9.246, 1.489, 19.337], [10.115, 4.762, 22.806], [4.878, 10.139, 19.065], [2.138, 8.26, 22.612], [3.535, 8.87, 19.776], [8.527, 4.053, 18.966], [7.961, 1.98, 16.729], [7.387, 8.262, 22.607], [1.989, 4.818, 20.434], [10.113, 8.264, 22.8], [1.342, 8.062, 14.093], [2.142, 4.765, 22.619], [8.645, 8.263, 24.189], [3.394, 1.255, 24.197], [7.596, 1.006, 20.45], [5.5, 3.12, 17.075], [7.388, 4.77, 22.602], [2.215, 1.493, 20.478], [4.545, 10.005, 24.622], [8.747, 9.89, 17.577], [9.791, 10.013, 24.614], [8.641, 1.262, 24.186], [7.385, 1.263, 22.6], [1.282, 1.18, 18.748], [6.238, 6.551, 21.056], [10.114, 1.266, 22.802], [4.859, 1.256, 22.8], [6.399, 1.087, 18.886], [4.442, 8.876, 17.452], [4.864, 4.759, 22.809], [3.394, 8.254, 24.197], [6.488, 2.943, 20.779], [7.525, 8.167, 20.522], [8.642, 4.762, 24.189], [4.987, 8.76, 15.538], [5.976, 10.008, 23.089], [2.777, 2.149, 15.377], [7.054, 8.564, 15.29], [8.496, 6.538, 19.781], [2.138, 1.267, 22.612], [4.862, 8.256, 22.806], [0.378, 8.166, 19.12], [7.352, 6.514, 24.568], [6.162, 8.154, 19.009], [0.733, 6.513, 23.097], [5.981, 6.509, 23.094], [3.397, 4.756, 24.202], [2.232, 0.923, 16.801], [6.255, 9.941, 20.924], [8.6, 6.964, 16.792], [3.922, 1.074, 17.874], [3.241, 6.419, 20.206], [10.038, 6.362, 17.945], [6.635, 3.054, 15.68], [0.841, 6.448, 21.083], [0.234, 1.927, 16.597], [3.119, 10.042, 15.424], [4.687, 6.841, 18.472], [3.315, 7.486, 15.415], [7.054, 8.428, 12.147], [8.016, 10.485, 15.751], [5.45, 2.843, 14.344], [3.017, 7.28, 13.516], [6.8, 6.306, 13.635], [0.707, 4.964, 18.87], [4.124, 1.061, 20.324], [5.682, 4.851, 19.103], [0.915, 7.043, 16.705], [1.763, 8.47, 15.742], [3.406, 5.881, 17.694], [9.892, 4.588, 16.716], [3.32, 5.553, 13.081], [5.681, 0.224, 15.414], [7.172, 6.49, 15.468], [7.774, 1.706, 14.292], [9.658, 2.934, 17.789], [1.051, 9.752, 17.058], [8.78, 9.736, 20.322], [9.554, 10.007, 14.93]]}, "structure_after_r2SCAN": {"cell_angstrom": [10.5, 10.5, 30.0], "elements": "Si O O Si O O O O O O O O O O Si O O O O Si O Si O Si O O O Si O O Si O Si Si O O O O O Si O O Si Si Si Si Si O O O O O O Si Si O O O Si Si Si Si O O O O O O Si Si O O O O Hf O O Hf Hf O O Hf O O O O O Hf Hf O O Hf Hf O O Hf O O O O O Hf O O O Hf Hf Hf O O Hf O O O Hf O O O O O O O O Hf O Hf Hf Hf Hf O O O O O O O O Hf Hf Hf Hf O O O O U Ti O O O U O O U O Ti O O O O O Ti O O O O Ti O U O O O", "tags": "1001111100110100100000001010110110011001000101000001100100111100111110012212212222211111122211212111212122211212122211221122112121112212122211111111111111111111111111111111", "positions_angstrom": [[5.423, 5.251, 10.039], [6.033, 1.217, 6.412], [3.886, 8.082, 8.728], [3.054, 4.44, 11.838], [1.079, 1.51, 11.942], [0.183, 6.891, 11.807], [10.162, 0.526, 9.874], [6.704, 4.333, 10.392], [4.447, 2.524, 8.139], [1.002, 2.716, 5.376], [3.268, 2.963, 12.428], [7.793, 2.616, 11.886], [8.086, 0.843, 8.098], [1.347, 7.928, 9.751], [3.244, 1.565, 8.669], [6.092, 9.52, 7.945], [1.457, 4.608, 11.647], [9.304, 9.105, 8.147], [6.905, 5.936, 6.141], [1.547, 9.244, 5.979], [5.449, 5.414, 8.391], [9.769, 4.477, 8.608], [0.288, 3.91, 7.508], [2.596, 6.413, 6.102], [6.593, 0.338, 12.33], [10.462, 9.365, 5.7], [7.91, 9.837, 10.224], [6.982, 0.121, 7.115], [5.86, 6.258, 16.395], [3.963, 4.666, 10.494], [2.14, 1.703, 5.99], [9.172, 4.773, 11.674], [6.196, 7.068, 12.534], [4.805, 9.402, 8.916], [7.857, 9.764, 6.046], [8.95, 3.383, 9.497], [2.727, 7.837, 11.874], [8.753, 5.523, 7.918], [1.642, 5.239, 5.504], [2.69, 1.598, 11.794], [5.622, 3.816, 6.24], [9.032, 7.354, 6.084], [8.516, 5.862, 6.354], [7.872, 1.28, 12.746], [4.952, 2.414, 6.588], [10.528, 0.393, 11.465], [9.152, 8.893, 6.512], [4.192, 6.049, 6.083], [2.104, 0.169, 5.438], [2.278, 7.878, 5.397], [9.487, 4.816, 5.493], [2.897, 1.772, 10.198], [0.652, 9.459, 11.772], [5.515, 5.344, 6.756], [2.284, 7.912, 8.48], [5.327, 9.477, 10.449], [2.138, 6.531, 7.657], [2.01, 1.713, 7.626], [8.916, 10.357, 9.092], [1.222, 8.044, 11.343], [0.109, 5.395, 11.22], [8.141, 3.793, 10.864], [3.814, 0.082, 8.506], [1.738, 9.137, 7.583], [0.143, 5.373, 9.616], [9.213, 0.505, 12.356], [5.645, 6.497, 11.104], [3.482, 0.456, 12.593], [6.718, 9.613, 11.255], [0.465, 4.179, 5.918], [3.65, 2.209, 5.641], [5.005, 7.792, 13.474], [7.594, 9.235, 24.598], [2.347, 2.224, 24.615], [10.539, 9.39, 18.82], [2.347, 9.228, 24.603], [4.79, 5.721, 24.664], [2.104, 7.344, 20.537], [6.219, 2.224, 23.124], [10.034, 2.228, 24.661], [7.594, 2.231, 24.591], [0.974, 9.229, 23.131], [10.036, 5.731, 24.655], [1.199, 2.268, 21.068], [7.474, 4.214, 15.552], [1.347, 9.312, 20.891], [3.413, 2.598, 19.722], [4.328, 0.778, 14.368], [7.402, 4.14, 20.407], [2.346, 5.731, 24.614], [4.79, 2.219, 24.659], [0.976, 2.23, 23.14], [5.235, 1.993, 18.964], [9.488, 0.74, 19.443], [10.359, 3.978, 22.846], [5.08, 9.395, 19.149], [2.383, 7.476, 22.652], [3.794, 8.08, 19.896], [8.733, 3.278, 19.075], [8.232, 1.469, 16.809], [7.631, 7.478, 22.646], [2.152, 4.025, 20.444], [10.357, 7.48, 22.84], [1.467, 7.642, 14.181], [2.386, 3.981, 22.658], [8.889, 7.479, 24.228], [3.638, 0.471, 24.237], [7.813, 0.246, 20.474], [5.739, 2.464, 17.14], [7.632, 3.986, 22.642], [2.422, 0.717, 20.519], [4.79, 9.221, 24.662], [9.074, 9.352, 17.49], [10.036, 9.229, 24.654], [8.886, 0.479, 24.225], [7.63, 0.479, 22.64], [1.485, 0.443, 18.78], [6.449, 5.794, 21.096], [10.358, 0.482, 22.841], [5.103, 0.472, 22.84], [6.616, 0.323, 18.917], [4.565, 8.218, 17.514], [5.108, 3.975, 22.849], [3.638, 7.471, 24.237], [6.69, 2.18, 20.814], [7.701, 7.409, 20.555], [8.886, 3.978, 24.229], [5.181, 8.256, 15.613], [6.22, 9.225, 23.129], [2.999, 1.6, 15.471], [7.282, 8.075, 15.401], [8.677, 5.795, 19.769], [2.382, 0.484, 22.652], [5.106, 7.472, 22.846], [0.608, 7.401, 19.089], [7.596, 5.73, 24.608], [6.359, 7.422, 19.017], [0.977, 5.729, 23.137], [6.225, 5.725, 23.134], [3.642, 3.972, 24.242], [2.48, 0.287, 16.826], [6.472, 9.17, 20.966], [8.768, 6.318, 16.84], [4.139, 0.387, 17.941], [3.379, 5.627, 20.059], [10.173, 5.625, 17.987], [6.786, 2.534, 15.665], [1.06, 5.673, 21.11], [0.516, 1.343, 16.647], [3.463, 9.545, 15.393], [4.898, 6.104, 18.442], [3.52, 6.981, 15.403], [7.13, 8.315, 12.118], [8.167, 10.003, 15.714], [5.545, 2.338, 14.4], [3.178, 7.111, 13.465], [6.944, 6.078, 13.57], [0.866, 4.132, 18.858], [4.336, 0.314, 20.39], [5.878, 4.138, 19.146], [1.036, 6.274, 16.677], [1.904, 7.71, 15.865], [3.684, 5.164, 17.556], [9.926, 3.938, 16.792], [3.52, 5.426, 13.032], [5.984, -0.259, 15.483], [7.36, 5.995, 15.408], [7.933, 1.396, 14.351], [9.921, 2.227, 17.906], [1.341, 9.069, 17.068], [8.968, 8.942, 20.266], [9.702, 9.628, 14.858]]}, "run_times": ["melt and quench of 2 cells with the learned potential PET-MAD, 64 runs (172 atoms): 2,239 to 7,518 s each on 4 vCPUs (AMD EPYC, Intel Xeon).", "r²SCAN relaxation, 127 runs (172 atoms): 419 to 7,161 s each on 16 vCPUs (AMD EPYC, Intel Xeon).", "HSE06 single point, 3 runs (172 atoms): 728 to 854 s each on 16 vCPUs (AMD EPYC)."]}